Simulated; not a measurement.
{"formula": "Cr2Pd8Si", "space_group": "Immm", "property": "plasma frequency and Fermi velocity", "method": {"name": "r²SCAN", "program": "The DFT code and BoltzTraP2 26.3.1", "known_error": "In our tests on 28 metals, its plasma frequencies missed the measured ones by 13% in the median and were mostly too high, most of all in the magnets Fe and FeSn, at 1.7 and 2.6 times the measured."}, "notes": ["BoltzTraP2 interpolated the bands from 10473 irreducible k-points. The sums over the Fermi surface are at 300 K, without spin–orbit coupling, averaged over magnetic domains. The plasma frequency is Drude's, unscreened. All electrons are taken to have one mean free path λ, which isn't calculated. Correlations that make electrons heavier are left out.", "These are the figures of the magnetic order that is given, and can change much with that order.", "The remaining notes are on the crystal's structure and ground state.", "r²SCAN puts the magnetic metals Cr, Fe and Co too low in energy beside many of their compounds, so one that has been made can seem unstable, most of all where that element is among its competing phases.", "A non-collinear magnetic order, of which none was calculated, may be lower.", "r²SCAN can give a metal moments that are too large, or that the real one lacks, and can choose the wrong order."], "caution": "The crystal's structure or ground state is in some doubt; see the notes after the results.", "values": {"plasma_frequency_eV": 2.48, "rms_fermi_velocity_1e5_m_per_s": 2.34, "resistivity_times_mean_free_path_1e-16_ohm_m2": 21.2, "lowest_plasma_frequency_eV": 2.25, "highest_plasma_frequency_eV": 2.88, "resistivity_times_mean_free_path_along_best_axis_1e-16_ohm_m2": 18.1, "resistivity_times_mean_free_path_along_worst_axis_1e-16_ohm_m2": 23.9}, "structure": {"cell": {"a": 4.426, "b": 5.638, "c": 13.232}, "sites": [["Cr", "4i", 0, 0, 0.1897], ["Pd", "4g", 0, 0.2479, 0], ["Pd", "4j", 0.5, 0, 0.3149], ["Pd", "8l", 0, 0.2607, 0.3657], ["Si", "2c", 0.5, 0.5, 0]], "relaxed_in": "r²SCAN", "starting_structure": "a calculated one from the Alexandria database"}, "ground_state": {"method": "r²SCAN", "program": "dft", "energy_above_hull_meV_per_atom": 67, "magnetic_order": "antiferromagnetic"}, "notes_on_the_results": {"notes": ["The plasma frequency is 2.88 eV along b, 2.28 along c and 2.25 along a, with a root mean square of 2.48. On their own k-mesh, these sums have 0.65 states per eV and atom at the Fermi level.", "The resistivity times λ is 18.1 × 10⁻¹⁶ Ω m² along b, 22.5 along c and 23.9 along a, with a harmonic mean of 21.2.", "The remaining notes are on the crystal's structure and ground state.", "In its magnetic order, a distortion strains the crystal by up to 0.5% and shifts atoms by up to 0.02 Å, which is averaged out in the structure that is given."]}, "run_times": {"this_property": ["r²SCAN single point with band energies, 80 runs (22 atoms, 288 k-points, spin-polarised): from 78 s (bands at 244 k-points) to 3.8 min (bands at 243 k-points) on 16 vCPUs, summing to 3.2 h.", "BoltzTraP2, band interpolation and Boltzmann transport, 4 runs (22 atoms, 28 bands): from 3 s (72 irreducible k-points) to 10 s (1,307 irreducible k-points) on 4 vCPUs (AMD EPYC), summing to 22 s.", "BoltzTraP2, band interpolation and Boltzmann transport, 2 runs (22 atoms, 28 bands): 32 s (3,682 irreducible k-points) and 4.2 min (10,473 irreducible k-points) on 32 vCPUs (AMD EPYC).", "Together these used 54 vCPU-hours."]}}